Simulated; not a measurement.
{"formula": "Sr2MgWO6", "space_group": "Fm-3m", "property": "lattice thermal conductivity", "of": {"temperature_K": 300}, "method": {"name": "harmonic phonons by finite displacements in r²SCAN", "program": "Our DFT code for the forces and phonopy 4.13 for the interpolation, with our own scripts for the force constants and sums", "known_error": "In our tests of r²SCAN, 11 of 136 crystals with a measured structure had an imaginary mode, and in 7 crystals whose lowest mode was at 20i to 73i cm⁻¹, VASP's lay within 9 cm⁻¹ of it."}, "notes": ["The values leave out spin–orbit coupling.", "The remaining notes are on the crystal's structure and ground state.", "A real form can lie above another if it is made at high pressure or temperature. DFT can also misrank two forms, as r²SCAN puts rutile above anatase, and hcp Co above bcc.", "In a wide-gap oxide of Ti, V, Nb, Ta, Mo or W, the gap in r²SCAN is typically 0 to 15% below the measured edge of absorption, by our tests."], "caution": "Some of these results are doubtful; see the notes after them.", "structure": {"cell": {"a": 7.911}, "sites": [["Sr", "8c", 0.25, 0.25, 0.25], ["Mg", "4a", 0, 0, 0], ["W", "4b", 0.5, 0.5, 0.5], ["O", "24e", 0.2581, 0, 0]], "relaxed_in": "r²SCAN", "starting_structure": "a calculated one from the Materials Project"}, "values": {"conductivity_W_per_m_K": null}, "ground_state": {"method": "r²SCAN", "program": "our DFT code", "energy_above_hull_meV_per_atom": 6, "magnetic_order": "none"}, "notes_on_the_results": {"notes": ["No conductivity was calculated, since the Boltzmann equation needs every phonon to be real.", "There are imaginary modes at 3 of the 6 wavevectors that were calculated. The lowest calculated mode is 113i cm⁻¹ at Γ. It has 100% of its kinetic energy on O. O moves furthest. So the crystal would distort at 0 K, unless zero-point motion prevents it. Heat can make such a structure stable, which harmonic phonons can't show.", "The remaining notes are on the crystal's structure and ground state.", "The crystal lies 6 meV per atom above another structure of this formula, one from the Materials Project in space group I4/m."]}, "run_times": {"this_property": ["Our DFT code, r²SCAN single point, 5 runs (10 atoms, 128 k-points): 8 to 21 s each on 4 vCPUs (AMD EPYC), summing to 90 s.", "Our DFT code, r²SCAN single point, 20 runs: from 10 s (20 atoms, 64 k-points) to 28 s (40 atoms, 32 k-points) on 16 vCPUs (AMD EPYC), summing to 6.0 min.", "Our DFT code, r²SCAN DFPT permittivity and Born charges with their ground state (10 atoms, 4×4×4 k-mesh, further k-points of its own for the field's response): 14 s on 4 vCPUs (AMD EPYC).", "phonopy, phonon spectrum and thermal properties from given force constants (10 atoms): 3 s on 4 vCPUs (AMD EPYC).", "phonopy, phonon density of states from given force constants (10 atoms): 2 s on 4 vCPUs (AMD EPYC).", "Together these used 1.7 vCPU-hours."]}}